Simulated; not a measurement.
{"material": "amorphous Al₄₇Si₂₉P₁₅Li₉ oxide", "nominal_atomic_percent": {"Al": 17.38, "Li": 3.33, "O": 63.03, "P": 5.55, "Si": 10.72}, "how_its_cells_were_made": "The learned potential PET-MAD-S 1.6 cooled 6 melts of about 100 atoms (starting temperature 4000 to 4400 K) at 110 to 120 K/ps, with its pressure corrected to DFT's, to 45% of their starting temperature, and then to 300 K in a few ps. VASP, in r²SCAN+rVV10 without spin, then relaxed each glass's atoms and volume at 0 K. Springs kept the hot anions from pairing. So fast a quench leaves more disorder than a real glass has, and the composition may really crystallise or unmix.", "cell": "Number 2 of 6. One cell's values scatter about the glass's.", "atoms_in_the_cell": {"Al": 18, "Li": 3, "O": 63, "P": 5, "Si": 11}, "structure": {"method": "A learned potential's quench, last relaxed in r²SCAN+rVV10 by our DFT code.", "cubic_cell_side_angstrom": 10.774, "positions_angstrom": {"Al": [[3.17, 2.48, 3.66], [7.29, 4.46, 1.57], [0.99, 2.27, 10.32], [10.42, 9.73, 5.93], [1.72, 7.97, 4.2], [6.98, 1.63, 7.75], [1.74, 10.41, 9.9], [3.98, 6.94, 7.42], [3.94, 7.83, 2.58], [0.91, 6.3, 6.4], [6.45, 10.77, 1.44], [8.9, 7.06, 8.21], [10.35, 1.45, 8.1], [0.21, 1.16, 3.89], [8.48, 2.05, 10.68], [8.55, 9.6, 0.33], [2.04, 1.01, 6.19], [8.81, 1.4, 5.44]], "Li": [[6.25, 7.55, 1.09], [3.88, 2.01, 8.32], [5.66, 8.86, 8.18]], "O": [[4.52, 7.44, 9.04], [1.0, 9.63, 0.55], [0.98, 8.98, 2.96], [2.54, 2.51, 7.04], [4.78, 0.25, 1.06], [1.84, 3.45, 9.25], [6.77, 6.47, 5.13], [4.52, 5.41, 4.3], [4.46, 2.18, 10.15], [6.94, 9.19, 0.9], [9.05, 9.52, 6.92], [0.55, 8.26, 5.53], [7.05, 4.77, 7.17], [9.99, 2.54, 4.54], [2.22, 7.42, 7.5], [8.67, 5.74, 9.38], [0.4, 0.56, 2.28], [4.67, 1.84, 4.48], [7.02, 1.43, 5.35], [8.43, 4.37, 5.07], [3.31, 9.66, 9.66], [5.54, 4.46, 9.3], [4.47, 5.31, 7.1], [4.63, 8.27, 6.45], [1.87, 1.44, 4.44], [9.74, 0.08, 4.64], [9.62, 9.47, 1.75], [2.02, 7.34, 9.95], [2.61, 6.68, 2.91], [7.68, 6.06, 0.87], [8.92, 6.5, 6.6], [7.96, 0.7, 0.82], [6.51, 0.69, 3.08], [6.73, 10.65, 7.91], [4.04, 7.99, 0.87], [5.54, 2.68, 7.45], [0.86, 9.22, 8.72], [7.54, 8.19, 8.43], [8.73, 1.6, 7.2], [1.74, 4.94, 7.29], [10.1, 4.58, 2.94], [3.41, 8.82, 4.1], [9.94, 2.16, 9.78], [0.03, 6.95, 8.19], [2.42, 4.03, 3.95], [5.56, 7.3, 2.9], [0.1, 5.19, 5.31], [2.3, 1.1, 0.2], [1.04, 0.95, 9.0], [3.18, 10.49, 6.23], [8.88, 10.25, 9.46], [7.12, 2.31, 9.49], [8.74, 3.49, 1.06], [6.74, 4.88, 3.09], [3.58, 2.41, 2.01], [10.16, 5.65, 0.61], [0.65, 3.25, 0.99], [0.44, 0.43, 6.61], [5.48, 10.27, 4.98], [0.14, 3.02, 7.4], [6.16, 3.4, 0.87], [2.29, 6.5, 5.23], [9.19, 7.82, 10.57]], "P": [[1.26, 7.78, 8.67], [0.3, 9.83, 1.88], [1.54, 3.53, 7.75], [8.92, 6.35, 10.75], [5.88, 0.91, 4.43]], "Si": [[9.94, 4.23, 4.51], [5.59, 4.33, 7.67], [10.23, 4.19, 1.39], [2.93, 5.51, 4.08], [3.79, 1.46, 0.75], [5.79, 3.11, 10.14], [4.14, 9.45, 5.49], [7.81, 5.56, 5.98], [5.93, 6.03, 3.83], [3.55, 8.15, 10.13], [8.06, 9.71, 8.17]]}}, "density": {"method": "The volume that VASP's r²SCAN+rVV10 gave after the learned potential's quench.", "known_error": "It was 4% from the measured density (root mean square) in 45 oxide glasses and dense films.", "g_per_cm3": 2.63}, "thermal_conductivity": {"method": "Calculated by the harmonic theory of Allen and Feldman, in r²SCAN+rVV10 without spin, by our plane-wave PAW DFT code. That relaxed the cell's atoms again at its volume, to 0.003 eV/Å, and found its force constants by perturbation theory, at 500 eV and Γ. They were interpolated to 4×4×4 wavevectors, with the long-ranged forces of the Born charges. A mode's diffusivity sums its couplings to the others by the heat flux, and we gave that sum's delta function a Gaussian's standard deviation of 1.5 meV, which is four spacings of the lower half of the modes. The modes have Bose–Einstein statistics, and the structure is frozen at every temperature. Anharmonicity, the long free paths of sound waves, any electrons' heat and a film's interfaces are left out.", "known_error": "It usually reads low, and it failed its check on films. For about 55 bulk oxide glasses at room temperature, it gave a median 0.8 of the measured value, and 0.65 to 1.1 for eight in ten. About a quarter of those were measured as diffusivities, which we multiplied by our own heat capacities. For 19 oxide and nitride films the median was 0.8 too, but that range was 0.5 to 1.6, and it predicted the changes between one laboratory's films no better than assuming none. In–Zn and In–Ga–Zn oxides read 0.45 to 0.75, and no oxide of Hf or Zr could be checked. Other temperatures are nearly unchecked, and the cold values can be much lower still, as Si₃N₄'s was at 100 K.", "at_300_k_w_per_m_k": 1.01, "along_x_y_and_z_at_300_k_w_per_m_k": [0.976, 0.939, 1.11], "by_temperature_w_per_m_k": {"100 K": 0.467, "150 K": 0.673, "200 K": 0.822, "250 K": 0.929, "300 K": 1.01, "400 K": 1.11, "500 K": 1.18, "600 K": 1.22}}, "dielectric_response": {"method": "Perturbation theory in r²SCAN+rVV10 by our DFT code, on a shifted 2×2×2 mesh, with the ions' part from the harmonic modes at Γ. One soft mode can dominate that part in a cell.", "known_error": "These weren't themselves checked against measurements. In 356 oxide cells both constants were a median 2% above those of a method in VASP, whose static constant erred by about 25% against measured oxides. That one was 1.6 to 1.8 times too high for five of nine films with much La or Zr, and only 0.4 to 0.6 of the four highest measured constants, those of Nb₂O₅, SrTa₂O₆, LaLuO₃ and a bismuth borate.", "electronic_dielectric_constant": 2.43, "static_dielectric_constant": 6.43, "mean_born_charges_e": {"Al": 2.77, "Li": 1.08, "O": -1.66, "P": 3.44, "Si": 3.13}}, "run_times": ["r²SCAN+rVV10 relaxation, perturbation theory with a field and Allen–Feldman sums in our DFT code (100 atoms): 357 s on 16 vCPUs (AMD EPYC)."]}